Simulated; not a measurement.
{"material": "amorphous SiO₂/largely crystalline HfO₂ with an oxide layer of 50% Hg and 50% Lu", "family": "dipole layers between amorphous silica and largely crystalline hafnia", "design": {"dopant": "Lu", "codopant": "Hg", "share": 50}, "added_cations_1e14_per_cm2": {"Hg": 3.63, "Lu": 3.63}, "method": "Learned potentials made this structure. NEP89 quenched the two films, and PET-MAD relaxed them, and then, with every mass set to 25 u, melted the middle of the stack at 5000 K, held it at 3200 K for 4.5 ps, cooled it to 1400 K in 9 ps and then to 100 K, and relaxed it. r²SCAN at 500 eV (PAW, Γ point, dipole correction) then relaxed it for up to 12 steps, towards 0.12 eV/Å. Atoms tagged 0 stayed where the potentials put them, and those tagged 2 moved as one body. The undoped stacks' and crystalline oxides' values were calculated beforehand in the DFT code, with the same PAW files. A threshold shift is the vacuum step of a blank, which is the same stack with a layer of HfO₂, less this stack's.", "check_against_measurements": "This method missed its check: for six elements, differences between mean shifts were 0.32 V off, where 0.25 was allowed and predicting no change gives 0.44. That supports a large change's direction, and not its size. The other quantities are unchecked. No measured shift was compared for Hg. No measured shift was compared for Lu.", "limits": "There is no silicon channel, gate metal or fixed charge, and the layer was put at the interface by hand. The potentials have no explicit long-range electrostatics. PET-MAD's energies favour large dipoles more than r²SCAN's do, so it probably exaggerates differences between layers. The slab's free faces can set its gap. The melt's height is fixed by an assumed volume for each oxide, which the added thickness mostly repeats.", "note": "This is one small glass. Its step scatters from glass to glass by 0.6 to 1.2 V, depending on the layer, so only the mean of many is a prediction. A state's shares are as the DFT code divides it among the atoms, and another division would give other shares.", "zero_of_the_shifts": "The blank only adds HfO₂ to HfO₂, which should shift nothing, yet its vacuum step lies 0.26 ± 0.05 V from that of the stack with no layer, for an unknown cause. So the zero of these shifts is unsure by about that much, and those from the blank were mostly more negative than the measured ones.", "left_out_of_the_mean_because": "the gap was under 0.2 eV", "r2SCAN": {"vacuum_step_hafnia_less_silica_eV": -1.258, "slab_gap_eV": 0.029, "highest_filled_state_shares": {"Si": 0.02, "O": 0.93, "Hf": 0.02, "Hg": 0.01, "Lu": 0.03}, "lowest_empty_state_shares": {"Si": 0.01, "O": 0.94, "Hf": 0.03, "Hg": 0.0, "Lu": 0.02}, "threshold_shift_V": -0.608, "largest_force_left_eV_per_angstrom": 0.104, "dopants": {"Hg": {"effective_coordination_number": 1.55, "oxygen_bond_angstrom": 2.055, "share_of_its_oxygens_on_Si": 0.83, "share_of_its_oxygens_on_Hf": 0.17}, "Lu": {"effective_coordination_number": 5.36, "oxygen_bond_angstrom": 2.199, "share_of_its_oxygens_on_Si": 0.6, "share_of_its_oxygens_on_Hf": 0.6}}, "Si_O_Si_bridges": 38, "oxygens_on_one_Si": 20, "O_O_bonds": 0}, "structure_from_the_learned_potentials": {"cell_angstrom": [10.5, 10.5, 29.0], "elements": "Si O O O O Si O Si O O O O O O O O Si O O O O Si Si O Si Si Si Si O O O O O O O O O Si O O O Si Si O O O Si O Si Si Si Si O O Si O O O O O O O Si Si O O Si Si O Si O O O O O O O Hf O O O O O O Hf Hf Hf Hf Hf Hf Hf O O Hf Hf Hf Hf Hf Hf Hf Hf Hf Hf O O O O O Hf O O O Hf O O Hf O O O O O O O O O O O O O Hf O O Hf O O O O O Hf O O O O O Hg Lu O O O O Lu O O O Hg O Lu Hg O O Hg Lu", "tags": "000001100110010111111111100010001000000110111110011101001001010011111110221112121112121112222121111112212212211121221112221222122211222211122112111111111111111111", "positions_angstrom": [[9.438, 1.567, 7.355], [3.667, 6.087, 7.515], [10.252, 8.343, 5.735], [7.912, 2.169, 7.508], [0.241, 3.894, 8.637], [2.739, 5.603, 14.143], [6.839, 6.154, 14.764], [0.986, 3.529, 7.263], [6.335, 0.138, 7.27], [6.118, 9.403, 11.061], [6.879, 3.013, 14.434], [3.45, 8.221, 9.038], [4.907, 9.695, 5.378], [1.671, 2.242, 10.38], [9.073, 8.654, 8.234], [0.322, 0.423, 17.624], [0.286, 4.293, 16.892], [5.501, 4.762, 13.016], [2.197, 4.074, 13.877], [6.122, 7.148, 12.289], [10.34, 6.056, 13.572], [6.276, 7.775, 10.805], [6.646, 5.89, 13.169], [1.847, 4.159, 16.575], [9.657, 4.69, 9.596], [6.342, 1.71, 7.625], [2.511, 9.424, 8.448], [1.383, 8.343, 5.938], [0.42, 8.884, 13.097], [2.467, 2.821, 7.386], [5.47, 8.047, 7.318], [5.261, 2.635, 6.809], [8.032, 5.311, 12.55], [9.355, 0.16, 6.575], [1.267, 4.969, 6.589], [10.402, 2.577, 6.499], [9.43, 6.233, 8.975], [3.481, 10.419, 5.79], [10.253, 1.352, 8.749], [1.808, 10.302, 9.551], [5.397, 6.92, 9.685], [2.72, 5.62, 6.268], [10.092, 9.351, 11.835], [10.231, 8.318, 10.563], [6.131, 2.148, 9.184], [6.643, 0.524, 13.213], [1.705, 0.001, 16.689], [7.583, 8.795, 5.99], [6.082, 9.27, 6.454], [5.851, 3.185, 13.156], [7.233, 10.382, 11.845], [9.16, 7.705, 9.528], [2.229, 6.995, 5.504], [8.354, 3.649, 9.872], [9.071, 9.065, 6.646], [2.196, 9.582, 5.22], [10.251, 5.095, 11.045], [1.453, 8.596, 7.544], [3.56, 4.339, 5.602], [7.764, 7.596, 10.281], [3.37, 10.364, 7.43], [0.028, 0.339, 11.286], [4.518, 7.212, 8.327], [3.714, 2.834, 6.289], [6.398, 2.909, 11.656], [8.517, 9.48, 12.252], [7.239, 2.493, 10.349], [9.653, 5.043, 12.589], [2.194, 1.295, 15.832], [0.766, 0.98, 9.995], [4.466, 2.408, 13.575], [3.457, 1.497, 5.359], [0.302, 9.812, 21.754], [3.806, 2.038, 21.962], [1.914, 3.613, 20.17], [8.723, 1.146, 15.768], [5.581, 8.516, 20.15], [7.305, 0.566, 23.343], [5.568, 0.494, 19.612], [7.301, 9.811, 21.756], [1.32, 9.288, 15.739], [5.336, 5.718, 19.799], [4.014, 5.187, 15.139], [5.553, 6.972, 23.774], [7.217, 4.77, 19.51], [3.804, 0.564, 23.341], [9.102, 1.561, 17.808], [7.265, 9.812, 19.554], [6.723, 0.732, 15.305], [2.053, 8.403, 22.238], [9.054, 3.156, 22.258], [9.052, 4.53, 23.727], [2.054, 1.716, 23.778], [9.202, 7.281, 18.267], [5.554, 8.402, 22.238], [0.277, 9.852, 19.565], [3.406, 0.164, 19.651], [5.719, 1.993, 18.264], [4.124, 7.334, 19.456], [3.797, 4.081, 19.526], [3.212, 5.834, 16.904], [7.302, 5.822, 23.353], [3.803, 5.823, 23.352], [7.474, 8.445, 18.177], [9.052, 6.971, 23.773], [5.552, 9.777, 23.705], [6.236, 9.422, 15.467], [2.051, 4.53, 23.727], [5.554, 3.154, 22.259], [1.972, 6.514, 15.324], [8.979, 5.853, 19.802], [1.66, 0.718, 20.132], [0.303, 5.822, 23.351], [2.794, 5.817, 18.936], [3.801, 4.562, 21.773], [0.304, 0.566, 23.341], [9.039, 0.533, 19.507], [2.938, 6.459, 12.813], [8.972, 7.469, 16.233], [0.302, 4.564, 21.772], [5.553, 4.53, 23.727], [7.304, 4.564, 21.772], [2.494, 8.553, 20.09], [0.304, 2.041, 21.963], [9.056, 9.775, 23.706], [2.052, 6.972, 23.772], [3.745, 2.083, 18.848], [3.803, 7.286, 21.956], [0.302, 7.285, 21.955], [9.054, 8.401, 22.238], [9.044, 8.609, 20.158], [8.962, 3.347, 20.159], [2.055, 3.154, 22.258], [9.054, 1.714, 23.78], [7.303, 7.285, 21.955], [7.305, 2.04, 21.964], [7.447, 3.208, 17.913], [5.737, 3.263, 20.032], [0.044, 4.446, 19.7], [5.556, 1.715, 23.78], [2.054, 9.777, 23.707], [2.841, 10.119, 17.831], [5.25, 1.724, 16.281], [3.798, 9.811, 21.753], [3.036, 8.512, 12.926], [3.467, 2.915, 15.638], [0.335, 8.318, 18.335], [9.938, 3.418, 12.75], [7.804, 1.02, 10.797], [4.507, 7.309, 17.463], [7.534, 4.484, 16.026], [7.334, 5.793, 17.71], [9.605, 4.206, 15.814], [0.125, 5.593, 17.878], [3.843, 0.392, 13.177], [4.382, 4.185, 17.515], [0.155, 7.734, 14.918], [1.866, 3.216, 12.09], [7.22, 0.613, 17.709], [10.44, 3.132, 18.024], [9.523, 2.195, 14.232], [6.658, 7.642, 16.396]]}, "structure_after_r2SCAN": {"cell_angstrom": [10.5, 10.5, 29.0], "elements": "Si O O O O Si O Si O O O O O O O O Si O O O O Si Si O Si Si Si Si O O O O O O O O O Si O O O Si Si O O O Si O Si Si Si Si O O Si O O O O O O O Si Si O O Si Si O Si O O O O O O O Hf O O O O O O Hf Hf Hf Hf Hf Hf Hf O O Hf Hf Hf Hf Hf Hf Hf Hf Hf Hf O O O O O Hf O O O Hf O O Hf O O O O O O O O O O O O O Hf O O Hf O O O O O Hf O O O O O Hg Lu O O O O Lu O O O Hg O Lu Hg O O Hg Lu", "tags": "000001100110010111111111100010001000000110111110011101001001010011111110221112121112121112222121111112212212211121221112221222122211222211122112111111111111111111", "positions_angstrom": [[9.438, 1.567, 7.355], [3.667, 6.087, 7.515], [10.252, 8.343, 5.735], [7.912, 2.169, 7.508], [0.241, 3.894, 8.637], [2.6, 5.632, 13.93], [6.637, 6.156, 14.631], [0.986, 3.529, 7.263], [6.335, 0.138, 7.27], [6.138, 9.437, 10.932], [6.639, 3.018, 14.337], [3.45, 8.221, 9.038], [4.907, 9.695, 5.378], [1.724, 2.22, 10.264], [9.073, 8.654, 8.234], [0.097, 0.498, 17.539], [0.045, 4.324, 16.646], [5.363, 4.79, 12.814], [2.006, 4.119, 13.699], [6.061, 7.215, 12.227], [10.2, 6.024, 13.478], [6.285, 7.804, 10.735], [6.52, 5.894, 13.031], [1.61, 4.182, 16.337], [9.64, 4.69, 9.555], [6.342, 1.71, 7.625], [2.511, 9.424, 8.448], [1.383, 8.343, 5.938], [0.375, 8.89, 13.069], [2.467, 2.821, 7.386], [5.47, 8.047, 7.318], [5.261, 2.635, 6.809], [7.922, 5.286, 12.479], [9.355, 0.16, 6.575], [1.267, 4.969, 6.589], [10.402, 2.577, 6.499], [9.43, 6.233, 8.975], [3.481, 10.419, 5.79], [10.253, 1.352, 8.749], [1.796, 10.265, 9.569], [5.416, 6.911, 9.659], [2.72, 5.62, 6.268], [10.069, 9.399, 11.792], [10.237, 8.343, 10.552], [6.101, 2.142, 9.173], [6.566, 0.536, 13.094], [1.436, 0.112, 16.599], [7.583, 8.795, 5.99], [6.082, 9.27, 6.454], [5.693, 3.212, 13.005], [7.219, 10.413, 11.749], [9.171, 7.706, 9.518], [2.229, 6.995, 5.504], [8.325, 3.675, 9.815], [9.071, 9.065, 6.646], [2.196, 9.582, 5.22], [10.213, 5.068, 11.021], [1.453, 8.596, 7.544], [3.56, 4.339, 5.602], [7.791, 7.579, 10.299], [3.37, 10.364, 7.43], [0.042, 0.379, 11.284], [4.518, 7.212, 8.327], [3.714, 2.834, 6.289], [6.381, 2.914, 11.587], [8.497, 9.523, 12.21], [7.235, 2.513, 10.291], [9.531, 4.964, 12.509], [1.874, 1.313, 15.627], [0.776, 0.972, 9.961], [4.29, 2.425, 13.335], [3.457, 1.497, 5.359], [0.008, 9.734, 21.498], [3.513, 1.96, 21.706], [1.617, 3.561, 19.91], [8.5, 1.168, 15.696], [5.246, 8.516, 19.884], [7.011, 0.488, 23.087], [5.293, 0.507, 19.42], [7.007, 9.733, 21.5], [0.997, 9.327, 15.726], [5.057, 5.705, 19.562], [3.854, 5.17, 14.936], [5.259, 6.894, 23.518], [6.924, 4.727, 19.31], [3.511, 0.486, 23.086], [8.805, 1.61, 17.758], [6.958, 9.811, 19.325], [6.512, 0.742, 15.167], [1.76, 8.325, 21.983], [8.76, 3.078, 22.002], [8.758, 4.452, 23.472], [1.761, 1.638, 23.522], [8.841, 7.216, 18.097], [5.26, 8.324, 21.982], [0.064, 9.784, 19.342], [3.177, 0.156, 19.505], [5.412, 1.993, 18.035], [3.828, 7.283, 19.244], [3.493, 4.038, 19.314], [3.003, 5.779, 16.687], [7.009, 5.744, 23.097], [3.509, 5.745, 23.096], [7.184, 8.446, 17.947], [8.759, 6.893, 23.518], [5.258, 9.699, 23.45], [5.977, 9.441, 15.295], [1.758, 4.452, 23.471], [5.261, 3.076, 22.003], [1.855, 6.568, 15.112], [8.697, 5.777, 19.616], [1.4, 0.686, 19.95], [0.009, 5.744, 23.096], [2.518, 5.777, 18.7], [3.508, 4.484, 21.517], [0.01, 0.488, 23.086], [8.774, 0.43, 19.348], [2.816, 6.441, 12.582], [8.702, 7.461, 16.019], [0.009, 4.486, 21.516], [5.259, 4.452, 23.471], [7.01, 4.486, 21.516], [2.076, 8.534, 19.82], [0.01, 1.963, 21.707], [8.762, 9.697, 23.451], [1.758, 6.894, 23.516], [3.442, 2.044, 18.655], [3.51, 7.208, 21.701], [0.009, 7.207, 21.699], [8.76, 8.323, 21.983], [8.853, 8.488, 19.864], [8.702, 3.224, 19.846], [1.762, 3.076, 22.002], [8.761, 1.636, 23.524], [7.009, 7.207, 21.7], [7.012, 1.962, 21.708], [7.142, 3.215, 17.701], [5.436, 3.238, 19.799], [-0.23, 4.391, 19.456], [5.263, 1.637, 23.525], [1.761, 9.699, 23.451], [2.61, 10.144, 17.642], [4.952, 1.673, 16.069], [3.505, 9.733, 21.498], [3.034, 8.481, 12.566], [3.242, 2.904, 15.372], [0.015, 8.338, 17.899], [9.799, 3.351, 12.662], [7.83, 1.051, 10.736], [4.249, 7.293, 17.262], [7.323, 4.478, 15.855], [7.122, 5.829, 17.536], [9.377, 4.274, 15.56], [-0.141, 5.602, 17.663], [3.778, 0.397, 12.75], [4.138, 4.111, 17.297], [-0.032, 7.68, 14.777], [1.814, 3.257, 11.916], [6.941, 0.635, 17.553], [10.184, 3.144, 17.736], [9.33, 2.144, 14.134], [6.285, 7.646, 16.209]]}, "run_times": ["melt and quench of 2 cells with the learned potential PET-MAD, 64 runs (162 atoms): 2,402 to 5,779 s each on 4 vCPUs (AMD EPYC, Intel Xeon).", "r²SCAN relaxation, 122 runs (162 atoms): 155 to 1,559 s each on 16 vCPUs (AMD EPYC, Intel Xeon).", "HSE06 single point, 3 runs (162 atoms): 502 to 911 s each on 16 vCPUs (AMD EPYC, Intel Xeon)."]}